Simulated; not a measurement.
{"formula": "CaCu2Ge2", "space_group": "I4/mmm", "property": "surface energy and work function", "of": {"face": "(1 0 1)", "terminations": ["Ca, with Cu at 0.95 Å beneath it as cut", "Cu, with Ge at 0.49 Å beneath it as cut"]}, "method": {"name": "r²SCAN on a slab", "program": "dft", "known_error": "In our r²SCAN tests, work functions were 0.2 eV too low on average and up to 0.7 (37 faces of 16 crystals), and five elements' mean surface energies within 21% of measurement; compounds' are untested."}, "notes": ["The surface stress is rough: in our test on one face of a metal, it went from 0.8 to 1.9 N/m with the mesh and the thickness.", "The cut breaks 17.7 Ca–Cu (3.27 Å), 17.7 Ca–Ge (3.16 Å), 8.9 Cu–Cu (2.91 Å) and 8.9 Cu–Ge (2.43 Å) bonds per nm², for the two new faces together.", "The slab's two sides differ, so its energy and stress are their means, and any pair of numbers is in the order of the terminations.", "The slab is bare and stoichiometric. A learned potential (PET-OMat) chose its cut and starting positions, from which r²SCAN relaxed it, with its middle held. A reconstruction may have been missed, and no other thickness was tried."], "structure": {"cell": {"a": 4.114, "c": 10.178}, "sites": [["Ca", "2a", 0, 0, 0], ["Cu", "4d", 0, 0.5, 0.25], ["Ge", "4e", 0, 0, 0.3779]], "relaxed_in": "r²SCAN", "starting_structure": "a calculated one from the Materials Project", "slab": {"atoms": 20, "thickness_A": 15.3, "surface_cell": {"a": 4.11, "b": 5.86, "gamma": 110.5}}}, "values": {"mean_surface_energy_J_per_m2": 1.18, "work_function_eV": [2.22, 4.89], "mean_tensile_surface_stress_averaged_over_directions_N_per_m": 0.4, "outer_atoms_move_out_from_slab_middle_A": [{"Ca": -0.28}, {"Cu": -0.42}]}, "ground_state": {"method": "r²SCAN", "program": "dft", "energy_above_hull_meV_per_atom": 0, "magnetic_order": "none"}, "notes_on_the_results": {"notes": ["Another cut of this face gives 1.13 J/m²."]}, "run_times": {"this_property": ["The learned potential PET-OMat, first guess at the structure, which DFT may not use (5 atoms): 8 s on 4 vCPUs (AMD EPYC).", "The learned potential PET-OMat, screening and relaxations of candidate slabs, 3 runs (at most 112 atoms): from 45 s (1 face) to 2.6 min (13 faces) on 16 vCPUs, summing to 4.3 min.", "r²SCAN relaxation in a fixed cell, 5 runs (cell with vacuum): from 38 s to 63 s (both of those: 30 atoms, 45 k-points, 4 steps) on 16 vCPUs (AMD EPYC), summing to 4.5 min.", "r²SCAN single point, 8 runs: from 24 s (10 atoms, 1,190 k-points) to 1.8 min (30 atoms, 98 k-points, cell with vacuum) on 16 vCPUs (AMD EPYC), summing to 8.2 min.", "r²SCAN single point, 2 runs (5 atoms): 45 s (3,332 k-points) and 60 s (2,450 k-points) on 4 vCPUs (AMD EPYC).", "Together these used 4.6 vCPU-hours.", "These runs were for 5 cuts of its faces together."]}}